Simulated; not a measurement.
{"material": "amorphous Si₉₁Ca₉ oxynitride with 12% N", "nominal_atomic_percent": {"Ca": 3.21, "N": 7.72, "O": 56.59, "Si": 32.48}, "how_its_cells_were_made": "The learned potential PET-MAD-S 1.6 cooled 6 melts of about 102 atoms (starting temperature 4000 to 4500 K) at 88 to 99 K/ps, with its pressure corrected to DFT's, to 45% of their starting temperature, and then to 300 K in a few ps. VASP, in r²SCAN+rVV10 without spin, then relaxed each glass's atoms and volume at 0 K. Springs kept the hot anions from pairing. So fast a quench leaves more disorder than a real glass has, and the composition may really crystallise or unmix.", "cell": "Number 5 of 6. One cell's values scatter about the glass's.", "atoms_in_the_cell": {"Ca": 3, "N": 8, "O": 59, "Si": 34}, "structure": {"method": "A learned potential's quench, last relaxed in r²SCAN+rVV10 by our DFT code.", "cubic_cell_side_angstrom": 11.344, "positions_angstrom": {"Ca": [[6.52, 3.88, 3.79], [6.95, 1.0, 7.48], [6.47, 9.41, 0.13]], "N": [[2.6, 2.46, 9.88], [3.31, 8.73, 7.21], [7.89, 0.06, 2.54], [10.54, 3.45, 5.62], [4.35, 2.42, 7.65], [0.6, 7.62, 7.17], [2.65, 6.49, 8.84], [7.47, 7.9, 4.15]], "O": [[9.48, 1.16, 6.96], [5.3, 0.59, 3.54], [9.19, 10.18, 4.6], [1.3, 9.88, 5.76], [4.83, 0.19, 6.3], [8.61, 5.28, 4.46], [10.5, 11.31, 1.28], [1.1, 0.17, 10.72], [0.4, 0.12, 7.71], [1.62, 0.58, 2.0], [9.44, 5.45, 9.64], [7.12, 0.1, 5.23], [4.82, 4.45, 9.42], [2.23, 7.46, 5.09], [9.35, 6.82, 2.47], [3.6, 0.06, 10.98], [0.54, 6.98, 1.86], [0.16, 3.76, 10.09], [2.39, 0.97, 6.17], [0.5, 6.56, 9.89], [5.77, 8.71, 2.09], [6.91, 10.21, 8.81], [0.07, 0.86, 5.22], [10.44, 5.22, 0.62], [0.61, 4.95, 7.75], [7.63, 2.11, 9.12], [9.15, 3.18, 10.99], [5.74, 0.28, 0.97], [2.32, 4.91, 11.06], [8.28, 7.88, 9.04], [9.96, 7.96, 5.2], [1.3, 2.89, 0.94], [7.21, 5.48, 8.46], [6.53, 2.87, 6.01], [10.85, 4.78, 3.1], [1.91, 4.04, 5.69], [2.78, 7.95, 2.64], [11.14, 5.74, 5.43], [4.3, 3.52, 4.96], [3.06, 0.19, 8.52], [9.53, 10.16, 8.27], [5.38, 9.54, 4.65], [8.55, 9.58, 0.59], [10.06, 1.14, 9.52], [3.76, 2.05, 1.36], [4.78, 7.16, 4.13], [2.46, 7.55, 0.11], [9.45, 6.39, 7.27], [5.1, 4.97, 6.94], [8.29, 0.79, 0.06], [9.07, 1.58, 4.4], [6.56, 2.49, 2.21], [2.29, 2.81, 3.39], [1.11, 9.51, 1.18], [6.83, 5.72, 2.64], [5.2, 7.04, 8.62], [5.14, 2.07, 10.38], [2.9, 5.4, 3.64], [7.94, 8.93, 6.64]], "Si": [[4.23, 2.92, 9.34], [2.85, 3.95, 4.36], [6.42, 0.94, 2.32], [5.56, 11.09, 4.89], [10.57, 7.07, 6.34], [10.11, 4.4, 10.65], [1.0, 6.45, 8.33], [4.59, 1.17, 0.27], [1.92, 8.48, 6.32], [10.63, 5.99, 1.98], [8.69, 1.82, 10.22], [8.36, 0.13, 4.13], [3.75, 7.53, 8.16], [2.47, 0.68, 9.97], [8.57, 6.33, 8.64], [2.05, 6.37, 10.47], [1.05, 0.06, 6.22], [5.61, 5.45, 8.4], [1.57, 3.48, 10.81], [10.14, 1.77, 5.59], [0.71, 11.06, 0.94], [5.84, 8.33, 3.61], [0.48, 4.39, 6.26], [8.54, 8.78, 5.15], [5.11, 3.42, 6.41], [8.88, 11.03, 1.09], [2.25, 2.06, 1.95], [3.21, 7.0, 3.88], [1.69, 8.05, 1.47], [8.09, 9.33, 8.24], [3.65, 0.91, 7.18], [10.19, 0.28, 8.2], [10.09, 4.71, 4.51], [8.0, 6.49, 3.32]]}}, "density": {"method": "The volume that VASP's r²SCAN+rVV10 gave after the learned potential's quench.", "known_error": "It was 4% from the measured density (root mean square) in 45 oxide glasses and dense films.", "g_per_cm3": 2.42}, "thermal_conductivity": {"method": "Calculated by the harmonic theory of Allen and Feldman, in r²SCAN+rVV10 without spin, by our plane-wave PAW DFT code. That relaxed the cell's atoms again at its volume, to 0.003 eV/Å, and found its force constants by perturbation theory, at 500 eV and Γ. They were interpolated to 4×4×4 wavevectors, with the long-ranged forces of the Born charges. A mode's diffusivity sums its couplings to the others by the heat flux, and we gave that sum's delta function a Gaussian's standard deviation of 1.4 meV, which is four spacings of the lower half of the modes. The modes have Bose–Einstein statistics, and the structure is frozen at every temperature. Anharmonicity, the long free paths of sound waves, any electrons' heat and a film's interfaces are left out.", "known_error": "It usually reads low, and it failed its check on films. For about 55 bulk oxide glasses at room temperature, it gave a median 0.8 of the measured value, and 0.65 to 1.1 for eight in ten. About a quarter of those were measured as diffusivities, which we multiplied by our own heat capacities. For 19 oxide and nitride films the median was 0.8 too, but that range was 0.5 to 1.6, and it predicted the changes between one laboratory's films no better than assuming none. In–Zn and In–Ga–Zn oxides read 0.45 to 0.75, and no oxide of Hf or Zr could be checked. Other temperatures are nearly unchecked, and the cold values can be much lower still, as Si₃N₄'s was at 100 K.", "at_300_k_w_per_m_k": 0.907, "along_x_y_and_z_at_300_k_w_per_m_k": [0.82, 0.952, 0.949], "by_temperature_w_per_m_k": {"100 K": 0.44, "150 K": 0.62, "200 K": 0.747, "250 K": 0.838, "300 K": 0.907, "400 K": 1.0, "500 K": 1.06, "600 K": 1.1}}, "dielectric_response": {"method": "Perturbation theory in r²SCAN+rVV10 by our DFT code, on a shifted 2×2×2 mesh, with the ions' part from the harmonic modes at Γ. One soft mode can dominate that part in a cell.", "known_error": "These weren't themselves checked against measurements. In 356 oxide cells both constants were a median 2% above those of a method in VASP, whose static constant erred by about 25% against measured oxides. That one was 1.6 to 1.8 times too high for five of nine films with much La or Zr, and only 0.4 to 0.6 of the four highest measured constants, those of Nb₂O₅, SrTa₂O₆, LaLuO₃ and a bismuth borate.", "electronic_dielectric_constant": 2.42, "static_dielectric_constant": 5.01, "mean_born_charges_e": {"Ca": 2.32, "N": -1.9, "O": -1.68, "Si": 3.15}}, "run_times": ["r²SCAN+rVV10 relaxation, perturbation theory with a field and Allen–Feldman sums in our DFT code (104 atoms): 462 s on 16 vCPUs (AMD EPYC)."]}